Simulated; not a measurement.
{"subject": "AlP with S on 3.12% of the P sites (7.6×10²⁰ cm⁻³)", "series": ["Dopants on 3.12% of the P sites of AlP (7.6×10²⁰ cm⁻³)", "S on P in AlP"], "host": {"name": "AlP", "space_group": "F-43m", "conventional_vectors_ang": {"a": [5.478, 0.0, 0.0], "b": [0.0, 5.478, 0.0], "c": [0.0, 0.0, 5.478]}, "about": "Its lattice was relaxed beforehand in our DFT code, with r²SCAN.", "conduction_edge_at": "X", "valence_edge_at": "Γ"}, "cell": {"about": "One neutral dopant in a periodic cell with the undoped lattice, so the dopants form an ordered array, all of them substitutional, with no pairs, clusters or compensating defects. It doesn't show whether so much can be dissolved, or how much of it would be active in a real sample. In particular, one neutral dopant can't form a negative DX centre by taking another's electron.", "formula": "Al32P31S", "nearest_dopants_apart_ang": 11.0, "vectors_ang": [[10.957, 0.0, 0.0], [0.0, 10.957, 0.0], [0.0, 0.0, 10.957]]}, "structure": {"method": "r²SCAN in VASP 6.6.1 (our patched build), on a k-mesh of 3×3×3, through Γ, with our own optimiser. PBEsol first relaxed 6 starts with no symmetry in a cell of 64 atoms: the dopant on its site, with its neighbours moved out or in, with a bond broken in either of two ways, and shaken. r²SCAN then relaxed the lowest few there, each with the symmetry that it nearly had, and the best once more with no symmetry and a bond stretched. A form with less symmetry is taken only if it's lower by about 0.03 eV. In r²SCAN, a dopant whose valence differs from the replaced atom's began with a moment, and unless one is given lost it, or was lower without it. A hybrid's own relaxation, which wasn't run, might trap a carrier that this leaves free.", "site": "P site, beside 4 Al", "point_group": "-43m", "keeps_the_site's_symmetry": true, "dopant's_move_ang": 0.0, "bonds_ang": ["Al 2.442", "Al 2.442", "Al 2.442", "Al 2.442"], "the_replaced_atom's_bonds_ang": ["Al 2.372", "Al 2.372", "Al 2.372", "Al 2.372"], "atoms_near_the_dopant_ang": ["S 0.000 0.000 0.000", "Al -1.410 -1.410 -1.410", "Al -1.410 1.410 1.410", "Al 1.410 -1.410 1.410", "Al 1.410 1.410 -1.410", "P 0.011 2.733 2.733", "P -0.011 2.733 -2.733", "P -0.011 -2.733 2.733", "P 0.011 -2.733 -2.733", "P 2.733 0.011 2.733", "P 2.733 -0.011 -2.733", "P 2.733 2.733 0.011", "P 2.733 -2.733 -0.011", "P -2.733 -0.011 2.733", "P -2.733 0.011 -2.733", "P -2.733 2.733 -0.011", "P -2.733 -2.733 0.011"]}, "lattice_strain": {"method": "r²SCAN in VASP 6.6.1 (our patched build): the doped cell's stress, less the undoped cell's and corrected for the plane waves' cutoff and the forces left on its atoms, over the host's stiffness. This is the strain that would free the cell, to first order, averaged over the dopant's orientations. It includes the free carriers' own effect. The bands below are at the undoped lattice, and the gap's further change is the undoped host's under this strain, in r²SCAN.", "known_error": "Against measured lattices, for 17 dopants in Si, Ge, diamond, GaAs, GaSb and two oxides, the median error in the strain over the dopants' density was 0.25 Å³, or 9%, with every sign right, which passed our check. In those oxides, Nb's in SrTiO₃ was 1% too large, and Sn's in In₂O₃ 37% too small. It has no layered host.", "mean_linear_strain_percent": -0.102, "linear_strain_over_the_dopants'_density_ang3": -1.34, "gap's_further_change_eV": -0.005}, "bands": {"method": "Each method is a self-consistent run in VASP 6.6.1 (our patched build) on the structure above, with a Gaussian smearing of 0.08 eV and no spin–orbit coupling. Our own script unfolds its orbitals by projecting them on the host's Bloch states. A doped cell's band edge is where most of the weight of the host's edge state has gone, so the dopant's own states may lie in the gap beyond it. Where the dopant splits degenerate states, an edge or valley is the mean of those that fold onto one k-point of the cell. Changes are from the same cell with no dopant, and an edge's own shift is against the mean potential at the cores of the host's atoms beyond the dopant's neighbours. A share on an atom is that of the weight within all the atoms' spheres. Carriers count as free where over half of their orbital (or 35%, if that gives a whole number of them) lies on the host's few states nearest the edge, or nearly all on its nearest dozen, and the edge itself holds some. Two filled orbitals that share one such state evenly count as one. The plane waves reach 330 eV, with the PAW files Al_GW, P_GW and S_GW. The undoped host's Fermi surface for that many carriers comes from fine k-meshes of its primitive cell, in the same method, at 0 K, and gives the rigid bands' values. The unfolded band's shift and slope at 2 pairs of k-points then give the values with the dopant, and those with the same carriers in a uniform background in its place. Those points lie away from the array's Bragg planes, on HSE06's surface for the nearest of 0.5, 1, 2 or 3 carriers in the cell. An ordered array also slows an orbital just by mixing in the host's states that it folds nearby, as a random alloy wouldn't. So the slope is divided by that which the same mixture of up to 14 of the nearest would have in the rigid bands. The Fermi level and the edges keep the array's repulsion between those states, except among nearly level ones, whose mean is taken. The optical mass is ne²/ε₀ωp², with ωp unscreened, so a measured plasma edge lies lower by about √ε∞. It has no enhancement by phonons. None of these functionals has the carriers' dynamical screening, which narrows a real doped crystal's gap, and only the hybrid has part of their exchange. The array folds host states near the conduction edge onto each other, and the dopant's self-consistent potential mixes them. The scattering potential is the root-mean-square matrix element between those that first become nearly level, about 0.00 eV from the edge and 1.15 Å⁻¹ apart, times the cell's volume. Where a second band is nearly level at the same wavevector, the mean includes the element with it too, which may be zero by symmetry. In the Born approximation the rate of scattering between them goes as its square. It isn't a mobility, and says nothing of scattering between other states. It's left out where the dopant mixes them strongly with further levels.", "known_error": "The masses missed our check against measured plasma energies: for 10 pairs of host and dopant, HSE06's median error was 32%, and the meta-GGAs' 19 to 34%. In HSE06, Mo in In₂O₃ got no mass, and counts as a miss. P in Ge was within 1%, Sn in In₂O₃ about 10% too light, C in GaAs 45% too heavy, and Nb in SrTiO₃ 65% too light. Two labs' masses for Al in ZnO themselves differ by a factor of 1.8. The rise of the absorption edge, or of the Fermi level over the valence edge, missed our check: for 10 donors in oxides and GaN, HSE06's was always above the measured one, by a median of 0.24 eV, or 82%, and the meta-GGAs' by 0.23 to 0.29 eV. It had the right order in 39 of the 41 pairs of one lab's samples that differ by over 0.05 eV. The gap's narrowing by carriers missed our check: for Si in β-Ga₂O₃ and Zn in GaAs, HSE06 gave only about 12% of that inferred from measurements, and the meta-GGAs about 5%. In our tests on F in ZnO and Al in Si, a cutoff of 620 eV with finer grids moved the meta-GGAs' change of gap, Fermi level and mass by at most 1%. For Al in 54 atoms of Si, a finer k-mesh moved HSE06's by 3%, 1% and under 1%. The array's shape matters. For 147 dopants in two shapes of cell, scaled to one concentration, r²SCAN's change of gap differed by a median of 0.012 eV (28% of it), and for one in ten by over 0.04 eV, or more than its own size. Between two shapes of cell, for 120 donors and acceptors in r²SCAN, the dopant's effect on the Fermi level differed by a median of 0.006 eV (2% of its depth), and for one in ten by over 0.04 eV (9%). Its effect on the mass differed by under 4% of the mass for nine in ten.", "HSE06, a screened hybrid": {"k_mesh": "2×2×2, shifted off Γ", "spin": "It was run without spin.", "outcome": "Each dopant gives 1 free electron to the host's conduction band, or 7.6×10²⁰ cm⁻³.", "undoped_gap_eV": 2.285, "gap_change_eV": -0.006, "conduction_edge": {"shift_eV": -0.064, "weight_kept_percent": 99, "on_the_dopant_percent": 2.3, "split_between": [{"shift_eV": -0.162, "weight_percent": 32}, {"shift_eV": -0.017, "weight_percent": 67}]}, "valence_edge": {"shift_eV": -0.058, "weight_kept_percent": 98, "on_the_dopant_percent": 0.9}, "free_electrons": {"with_the_dopant": {"fermi_level_above_the_conduction_edge_eV": 0.352, "fermi_level_above_the_valence_edge_eV": 2.631, "optical_mass_in_electron_masses": 0.402, "unscreened_plasma_energy_eV": 1.61}, "undoped_in_a_uniform_background": {"gap_change_eV": -0.039, "fermi_level_above_the_conduction_edge_eV": 0.369, "optical_mass_in_electron_masses": 0.402, "unscreened_plasma_energy_eV": 1.62}, "undoped_with_rigid_bands": {"fermi_level_above_the_conduction_edge_eV": 0.363, "optical_mass_in_electron_masses": 0.407, "unscreened_plasma_energy_eV": 1.6, "states_at_the_fermi_level_per_eV_cm3": 3.6e+21}}, "band_at_the_fermi_surface": {"slope_over_the_undoped_band's": 1.01, "at_each_pair_of_k_points": [1.02, 1.01], "with_only_the_seven_nearest_put_down_to_the_array": 1.01, "with_the_array's_own_slowing": 0.99, "weight_kept_percent": 92, "on_the_dopant_percent": 3.1, "mostly_in_its_shell": "s", "on_the_replaced_atom_when_undoped_percent": 1.4}, "scattering_potential_for_electrons_eV_ang3": 63.0}, "r²SCAN, a meta-GGA": {"k_mesh": "6×6×6, shifted off Γ", "spin": "It was run without spin.", "outcome": "Each dopant gives 1 free electron to the host's conduction band, or 7.6×10²⁰ cm⁻³.", "undoped_gap_eV": 1.933, "gap_change_eV": 0.015, "conduction_edge": {"shift_eV": -0.042, "weight_kept_percent": 99, "on_the_dopant_percent": 2.3, "split_between": [{"shift_eV": -0.115, "weight_percent": 32}, {"shift_eV": -0.007, "weight_percent": 67}]}, "valence_edge": {"shift_eV": -0.058, "weight_kept_percent": 98, "on_the_dopant_percent": 0.8}, "free_electrons": {"with_the_dopant": {"fermi_level_above_the_conduction_edge_eV": 0.34, "fermi_level_above_the_valence_edge_eV": 2.289, "optical_mass_in_electron_masses": 0.422, "unscreened_plasma_energy_eV": 1.58}, "undoped_in_a_uniform_background": {"gap_change_eV": -0.011, "fermi_level_above_the_conduction_edge_eV": 0.353, "optical_mass_in_electron_masses": 0.42, "unscreened_plasma_energy_eV": 1.58}, "undoped_with_rigid_bands": {"fermi_level_above_the_conduction_edge_eV": 0.352, "optical_mass_in_electron_masses": 0.421, "unscreened_plasma_energy_eV": 1.58, "states_at_the_fermi_level_per_eV_cm3": 3.8e+21}, "rigid_bands'_change_with_spin_orbit_coupling": {"fermi_level's_depth_eV": 0.0, "optical_mass_percent": 0}}, "band_at_the_fermi_surface": {"slope_over_the_undoped_band's": 1.0, "at_each_pair_of_k_points": [1.0, 0.99], "with_only_the_seven_nearest_put_down_to_the_array": 0.99, "with_the_array's_own_slowing": 0.98, "weight_kept_percent": 94, "on_the_dopant_percent": 2.9, "mostly_in_its_shell": "s", "on_the_replaced_atom_when_undoped_percent": 1.5}, "scattering_potential_for_electrons_eV_ang3": 47.0}, "TASK, a meta-GGA made for band gaps": {"k_mesh": "6×6×6, shifted off Γ", "spin": "It was run without spin.", "outcome": "Each dopant gives 1 free electron to the host's conduction band, or 7.6×10²⁰ cm⁻³.", "undoped_gap_eV": 2.491, "gap_change_eV": -0.014, "conduction_edge": {"shift_eV": -0.074, "weight_kept_percent": 99, "on_the_dopant_percent": 2.1, "split_between": [{"shift_eV": -0.157, "weight_percent": 33}, {"shift_eV": -0.034, "weight_percent": 67}]}, "valence_edge": {"shift_eV": -0.06, "weight_kept_percent": 97, "on_the_dopant_percent": 0.8}, "free_electrons": {"with_the_dopant": {"fermi_level_above_the_conduction_edge_eV": 0.36, "fermi_level_above_the_valence_edge_eV": 2.838, "optical_mass_in_electron_masses": 0.4, "unscreened_plasma_energy_eV": 1.62}, "undoped_in_a_uniform_background": {"gap_change_eV": -0.049, "fermi_level_above_the_conduction_edge_eV": 0.376, "optical_mass_in_electron_masses": 0.399, "unscreened_plasma_energy_eV": 1.62}, "undoped_with_rigid_bands": {"fermi_level_above_the_conduction_edge_eV": 0.37, "optical_mass_in_electron_masses": 0.404, "unscreened_plasma_energy_eV": 1.61, "states_at_the_fermi_level_per_eV_cm3": 3.5e+21}}, "band_at_the_fermi_surface": {"slope_over_the_undoped_band's": 1.01, "at_each_pair_of_k_points": [1.01, 1.01], "with_only_the_seven_nearest_put_down_to_the_array": 1.01, "with_the_array's_own_slowing": 0.99, "weight_kept_percent": 93, "on_the_dopant_percent": 2.9, "mostly_in_its_shell": "s", "on_the_replaced_atom_when_undoped_percent": 1.6}, "scattering_potential_for_electrons_eV_ang3": 54.0}, "LAK, a meta-GGA made for gaps and bonding": {"k_mesh": "6×6×6, shifted off Γ", "spin": "It was run without spin.", "outcome": "Each dopant gives 1 free electron to the host's conduction band, or 7.6×10²⁰ cm⁻³.", "undoped_gap_eV": 2.399, "gap_change_eV": 0.018, "conduction_edge": {"shift_eV": -0.041, "weight_kept_percent": 99, "on_the_dopant_percent": 2.3, "split_between": [{"shift_eV": -0.116, "weight_percent": 32}, {"shift_eV": -0.005, "weight_percent": 67}]}, "valence_edge": {"shift_eV": -0.059, "weight_kept_percent": 98, "on_the_dopant_percent": 0.8}, "free_electrons": {"with_the_dopant": {"fermi_level_above_the_conduction_edge_eV": 0.311, "fermi_level_above_the_valence_edge_eV": 2.727, "optical_mass_in_electron_masses": 0.451, "unscreened_plasma_energy_eV": 1.52}, "undoped_in_a_uniform_background": {"gap_change_eV": -0.004, "fermi_level_above_the_conduction_edge_eV": 0.324, "optical_mass_in_electron_masses": 0.449, "unscreened_plasma_energy_eV": 1.53}, "undoped_with_rigid_bands": {"fermi_level_above_the_conduction_edge_eV": 0.324, "optical_mass_in_electron_masses": 0.449, "unscreened_plasma_energy_eV": 1.53, "states_at_the_fermi_level_per_eV_cm3": 4.1e+21}}, "band_at_the_fermi_surface": {"slope_over_the_undoped_band's": 1.0, "at_each_pair_of_k_points": [1.0, 0.99], "with_only_the_seven_nearest_put_down_to_the_array": 0.99, "with_the_array's_own_slowing": 0.97, "weight_kept_percent": 93, "on_the_dopant_percent": 3.0, "mostly_in_its_shell": "s", "on_the_replaced_atom_when_undoped_percent": 1.4}, "scattering_potential_for_electrons_eV_ang3": 48.0}, "agreement": "The methods agree on the number of free carriers. At the undoped lattice the gap changes by no more than 0.01 eV in HSE06, and widens in r²SCAN and LAK, and narrows in TASK. Against the rigid bands', the optical mass changes by no more than 8% in HSE06, r²SCAN, TASK and LAK."}, "run_times": ["PBEsol relaxation of a doped cell in VASP, 6 runs (64 atoms): 223 to 341 s each on 8 vCPUs (AMD EPYC, Intel Xeon).", "r²SCAN relaxation of a doped cell in VASP (64 atoms): 384 s on 16 vCPUs (Intel Xeon).", "r²SCAN relaxation of a doped cell in VASP (64 atoms): 911 s on 32 vCPUs (Intel Xeon).", "r²SCAN bands of the doped cell in VASP (64 atoms): 879 s on 16 vCPUs (AMD EPYC).", "r²SCAN stress of the doped cell in VASP (64 atoms): 483 s on 16 vCPUs (AMD EPYC).", "r²SCAN stress of the undoped cell in VASP (64 atoms): 581 s on 16 vCPUs (Intel Xeon).", "r²SCAN bands of the undoped cell in VASP (64 atoms): 562 s on 16 vCPUs (AMD EPYC).", "r²SCAN bands of the undoped cell with carriers in a uniform background in VASP (64 atoms): 430 s on 16 vCPUs (AMD EPYC).", "TASK bands of the doped cell in VASP (64 atoms): 372 s on 16 vCPUs (AMD EPYC).", "TASK bands of the undoped cell in VASP (64 atoms): 509 s on 16 vCPUs (AMD EPYC).", "TASK bands of the undoped cell with carriers in a uniform background in VASP (64 atoms): 558 s on 16 vCPUs (Intel Xeon).", "LAK bands of the doped cell in VASP (64 atoms): 401 s on 16 vCPUs (AMD EPYC).", "LAK bands of the undoped cell in VASP (64 atoms): 370 s on 16 vCPUs (Intel Xeon).", "LAK bands of the undoped cell with carriers in a uniform background in VASP (64 atoms): 535 s on 16 vCPUs (AMD EPYC).", "HSE06 bands of the doped cell in VASP (64 atoms): 847 s on 32 vCPUs (AMD EPYC).", "HSE06 bands of the undoped cell in VASP (64 atoms): 871 s on 32 vCPUs (AMD EPYC).", "HSE06 bands of the undoped cell with carriers in a uniform background in VASP (64 atoms): 899 s on 32 vCPUs (AMD EPYC)."]}